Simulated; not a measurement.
{"formula": "Ca2Nb2O7", "space_group": "Fd-3m", "property": "core-level binding energy in X-ray photoemission", "of": {"line": "O 1s"}, "method": {"name": "HSE06 without the valence electrons' spin–orbit coupling, with a core electron taken out of one atom in a supercell of 88 atoms, and the valence electrons relaxed (ΔSCF)", "program": "dft", "known_error": "In our tests without moments, this calculation in HSE06 missed 25 measured lines of B to Ti by 0.45 eV on average, mostly on the low side."}, "notes": ["The hole leaves the supercell charged. The DFT code adds 0.38 eV for its periodic images, with the electrons' permittivity of 5.1 that it gives in r²SCAN.", "Counted from the valence band's top, an energy tells as much of that top as of the atom's charge, and a spectrum that is counted from the Fermi level would lie higher.", "The sites of O are numbered as the structure lists them, and a value without a site is the mean over its atoms.", "The energies are the calculation's own, with no measured line to set their scale. In the supercell, the DFT code's search for a lower state of the electrons was off. Satellites, vibrations and surfaces are left out.", "The remaining notes are on the crystal's structure and ground state.", "A real form can lie above another if it is made at high pressure or temperature. DFT can also misrank two forms, as r²SCAN puts rutile above anatase, and hcp Co above bcc.", "The gap in r²SCAN is typically 20 to 30% too narrow, by our tests."], "values": {"binding_energy_from_the_valence_band_top_eV": 527.44, "binding_energy_from_the_valence_band_top_by_site_eV": {"O1": 525.34, "O2": 527.79}, "counted_from": "the valence band's top"}, "structure": {"origin_choice": 2, "cell": {"a": 10.435}, "sites": [["Ca", "16c", 0, 0, 0], ["Nb", "16d", 0.5, 0.5, 0.5], ["O", "8a", 0.125, 0.125, 0.125], ["O", "48f", 0.4325, 0.125, 0.125]], "relaxed_in": "r²SCAN", "starting_structure": "a calculated one from the Materials Project"}, "ground_state": {"method": "r²SCAN", "program": "dft", "energy_above_hull_meV_per_atom": 40, "magnetic_order": "none"}, "notes_on_the_results": {"notes": ["The same calculation in plain r²SCAN gives a mean of 528.78 eV. Part of that difference is the core's own, and alike in all of the element's crystals.", "The remaining notes are on the crystal's structure and ground state.", "The crystal lies 40 meV per atom above another structure of this formula, in space group Pna2_1."]}, "run_times": {"this_property": ["HSE06 single point (22 atoms, 32 k-points): 13 s on 16 vCPUs (AMD EPYC).", "r²SCAN DFPT permittivity and Born charges with their ground state (22 atoms, 4×4×4 k-mesh, 4×4×4 k-mesh for the density and further k-points of its own for the field's response): 6 s on 16 vCPUs (AMD EPYC).", "pydefect, image-charge correction: 1 s on 4 vCPUs (AMD EPYC).", "HSE06 ΔSCF core-level binding energy from a ground state and a spin-polarised core-hole run, 2 runs (88 atoms, 2×2×2 k-mesh): 15 to 32 min each on 32 vCPUs.", "r²SCAN single point (22 atoms, 32 k-points): 12 s on 4 vCPUs (Intel Xeon).", "r²SCAN ΔSCF core-level binding energy from a ground state and a spin-polarised core-hole run, 2 runs (88 atoms, 2×2×2 k-mesh): 69 to 85 s each on 16 vCPUs (AMD EPYC).", "Together these used 26 vCPU-hours."]}}